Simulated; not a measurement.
{"material": "amorphous ZrO₂", "defect": "As in place of O", "method": "These results are calculated by density functional theory, in the hybrid HSE06 unless a key names another functional. The film is modelled by 6 periodic cells, with no surface, which were chosen from 12 for a low energy and a wide gap. First the learned potential PET-MAD-S 1.6 quenched them from the melt at about 70 K/ps, with springs to keep hot anions from pairing. r²SCAN then aged each by keeping whichever of over 100 local disturbances lowered it, and r²SCAN+rVV10 relaxed it to zero stress. Plain r²SCAN then relaxed its atoms once more. Each site is a random O atom of a cell. The film only relaxes about the defect, and isn't melted or annealed with it, so an impurity that was there during growth may be bonded otherwise. Our plane-wave PAW DFT code relaxed each charge at fixed volume and spin, first in r²SCAN (500 eV) from distorted starts and from the neighbouring charges' structures, and then in HSE06 (450 eV) from the best of those, at Γ. Spin–orbit coupling and zero-point motion are left out. Charged cells have Kumagai and Oba's correction, and vertical levels that of Gake et al., both in our own code, with the film's dielectric constants from perturbation theory in r²SCAN, at Γ in one to three of its cells.", "known_error": "In our tests, mostly on vacancies, H and main-group guests in oxides and nitrides, a site's thermodynamic level in HSE06 moved by 0.05 eV in VASP at the same structures (root mean square), by 0.2 in a cell four times as large, and by 0.2 with 60% more starts, which moved a mean of six sites by 0.1. Most hardly moved, and a few by 1 eV or more. Those starts moved HSE06's vertical levels by 0.4 eV, and formation energies in both HSE06 and r²SCAN by 0.2, apart from two sites in Si₃N₄. Where we compared them, HSE06's gaps of such cells lay from about 1.5 eV under measured ones (SiO₂ and AlN) to about 1 over (Nb₂O₅), so whether a level near an edge is in a real film's gap isn't settled.", "check_against_measurements": "In HSE06, eleven vertical levels in amorphous oxides were 0.9 eV from measured absorption, photoemission and detrapping energies (root mean square), which misses our bar of 0.6, though an absorption also has the attraction that these leave out. The error in a change was 1.2 eV, against 2.1 for predicting none. HSE06's thermodynamic levels in two silicate glasses failed against redox potentials in melts: under 80% of pairs were in order, and changes were worse than predicting none. A melt compensates each charge and these cells don't, and the errors follow the defect's charge, by about 1 eV for each unit.", "definitions": "A level is the Fermi level at which two relaxed charges are equal in energy, whatever barrier lies between them. A vertical level keeps the atoms of its first charge, and has no attraction between electron and hole. Each method's edges are its own highest filled and lowest empty levels of the same cell with nothing added. They can be tail states, and they and the film's own traps can lie on the miscoordinated atoms that a fast quench leaves. U is the level at which a charge gains an electron less that at which it loses one. It is given only at sites where every carrier is on or beside the defect, so its mean needn't be the difference of the mean levels. A carrier counts as spread if under about half of it lies in a sphere of 15 atoms' volume. So small a cell can't hold a shallow, hydrogen-like state. A state with no unpaired electron is spin-restricted. Each method has its own state of each charge, which is the lowest that it found, except that one with a spread carrier has to be 0.7 eV lower to count, and one with a carrier trapped elsewhere 0.5 eV. Charges that weren't tried can be lower, as the film itself can trap further carriers. A bond is any contact within 0.45 Å of the covalent radii's sum that no third atom bridges at over 80°. Formation energies have the Fermi level at the method's own valence edge, and exchange atoms with black As and O₂ molecules. They leave out what the glass itself gained, where undoing the defect shows a gain. An atom's spin or share is that in its Voronoi cell.", "charges_tried": ["+1", "0", "−1"], "site": "5 of 6", "place_angstrom": [6.87, 7.38, 0.7], "bonds_of_the_O_that_was_there_in_r2scan": "Zr at 2.12, Zr at 2.18, Zr at 2.20, Zr at 2.26 Å", "the_host_cells_atoms_by_number_of_bonds_in_r2scan": {"O": {"2": 2, "3": 42, "4": 27, "5": 1}, "Zr": {"5": 1, "6": 13, "7": 16, "8": 6}}, "structure_before_relaxing_made_from_the_r2scan_host": {"lattice_angstrom": [[11.204, 0.225, 0.148], [0.222, 10.818, -0.21], [0.147, -0.21, 11.094]], "positions_angstrom": {"O1": [10.89, 10.2, 6.5], "O2": [0.36, 4.47, 8.98], "O3": [2.7, 1.7, 4.26], "O4": [1.97, 10.28, 7.81], "O5": [10.08, 2.82, 10.54], "O6": [5.48, 2.83, 4.78], "O7": [5.04, 0.45, 3.21], "O8": [6.17, 8.89, 4.09], "O9": [1.92, 9.09, 10.5], "O10": [4.14, 3.15, 9.76], "O11": [0.84, 1.11, 2.37], "O12": [7.77, 1.85, 2.73], "O13": [2.63, 1.55, 0.39], "O14": [1.19, 3.8, 0.32], "O15": [4.67, 7.08, 9.78], "O16": [3.24, 2.9, 6.46], "O17": [1.28, 7.68, 4.29], "O18": [2.52, 5.21, 7.84], "O19": [7.47, 0.06, 6.06], "O20": [2.7, 5.44, 1.47], "O21": [10.28, 1.81, 4.56], "O22": [0.3, 4.13, 6.04], "O23": [10.19, 2.56, 7.76], "O24": [10.8, 9.93, 1.43], "O25": [4.38, 7.54, 1.71], "O26": [7.12, 6.85, 3.22], "O27": [11.03, 7.25, 10.78], "O28": [4.79, 0.23, 5.97], "O29": [9.69, 4.94, 4.52], "O30": [9.7, 10.87, 9.05], "O31": [9.7, 5.46, 0.85], "O32": [10.07, 2.91, 2.05], "O33": [9.14, 7.84, 1.9], "O34": [2.51, 10.11, 5.38], "O35": [2.15, 5.13, 4.26], "O36": [9.0, 8.88, 10.55], "O37": [9.23, 0.97, 0.76], "O38": [6.36, 2.26, 7.9], "O39": [8.51, 8.19, 6.68], "O40": [6.8, 10.05, 9.03], "O41": [8.43, 10.26, 3.4], "O42": [9.81, 7.74, 4.38], "O43": [4.18, 0.34, 8.48], "O44": [7.2, 5.64, 5.64], "O45": [0.42, 6.78, 6.59], "O46": [3.89, 7.79, 4.62], "O47": [4.35, 9.53, 10.66], "O48": [1.83, 1.82, 8.64], "O49": [10.95, 10.18, 3.94], "O50": [1.6, 7.66, 1.62], "O51": [2.91, 10.03, 2.82], "O52": [8.48, 4.42, 7.31], "O53": [7.82, 2.66, 5.45], "O54": [4.72, 5.53, 3.45], "O55": [4.66, 5.13, 5.95], "O56": [5.74, 7.42, 6.9], "O57": [7.32, 7.23, 9.29], "O58": [0.99, 1.46, 6.32], "O59": [2.79, 7.69, 7.61], "O60": [0.53, 0.34, 10.2], "O61": [7.14, 1.96, 10.75], "O62": [0.31, 8.46, 8.47], "O63": [6.81, 9.99, 0.74], "O64": [9.6, 6.25, 8.82], "O65": [7.54, 4.67, 2.09], "O66": [2.15, 6.25, 10.26], "O67": [5.98, 4.94, 8.21], "O68": [3.77, 3.03, 2.38], "O69": [11.19, 6.23, 2.79], "O70": [7.97, 4.44, 10.28], "O71": [5.27, 4.54, 0.44], "Zr72": [6.42, 3.89, 6.37], "Zr73": [3.07, 7.94, 0.08], "Zr74": [6.74, 1.24, 4.27], "Zr75": [5.82, 5.89, 1.76], "Zr76": [6.13, 8.51, 10.31], "Zr77": [9.62, 4.12, 9.04], "Zr78": [8.42, 3.24, 0.89], "Zr79": [3.2, 1.03, 2.34], "Zr80": [0.26, 2.06, 0.53], "Zr81": [7.96, 0.06, 10.62], "Zr82": [11.11, 0.8, 8.26], "Zr83": [11.08, 8.49, 2.81], "Zr84": [0.84, 6.49, 8.65], "Zr85": [8.92, 6.85, 10.73], "Zr86": [10.99, 9.47, 10.43], "Zr87": [6.07, 3.49, 9.68], "Zr88": [9.68, 0.8, 2.75], "Zr89": [4.27, 6.28, 7.85], "Zr90": [3.67, 3.69, 4.51], "Zr91": [6.09, 0.3, 7.6], "Zr92": [0.67, 5.75, 0.69], "Zr93": [7.34, 8.83, 2.36], "Zr94": [0.93, 0.61, 4.47], "Zr95": [1.55, 3.49, 7.53], "Zr96": [9.26, 9.5, 5.44], "Zr97": [7.84, 6.55, 7.5], "Zr98": [3.29, 3.73, 0.51], "Zr99": [2.96, 0.88, 6.88], "Zr100": [2.69, -0.08, 9.9], "Zr101": [9.7, 3.31, 5.79], "Zr102": [1.42, 8.63, 6.53], "Zr103": [9.01, 5.92, 2.86], "Zr104": [5.75, 6.85, 4.9], "Zr105": [2.85, 6.77, 3.14], "Zr106": [4.32, 9.78, 4.24], "Zr107": [0.25, 5.83, 4.84], "As108": [6.87, 7.38, 0.7]}}, "gap_in_hse06_ev": 5.26, "gap_in_r2scan_ev": 4.09, "levels": [{"charges": "+1/0", "above_valence_edge_in_hse06_ev": 3.32, "below_conduction_edge_in_hse06_ev": 1.94, "above_valence_edge_in_r2scan_ev": 2.55}, {"charges": "0/−1", "above_valence_edge_in_hse06_ev": 3.02, "below_conduction_edge_in_hse06_ev": 2.24, "above_valence_edge_in_r2scan_ev": 2.28}, {"charges": "+1/−1", "above_valence_edge_in_hse06_ev": 3.17, "below_conduction_edge_in_hse06_ev": 2.09, "above_valence_edge_in_r2scan_ev": 2.41}], "vertical_levels": [{"from_charge": "+1", "to_charge": "0", "above_valence_edge_in_hse06_ev": 5.01, "below_conduction_edge_in_hse06_ev": 0.25}, {"from_charge": "0", "to_charge": "+1", "above_valence_edge_in_hse06_ev": 1.7, "below_conduction_edge_in_hse06_ev": 3.56}, {"from_charge": "0", "to_charge": "−1", "above_valence_edge_in_hse06_ev": 4.07, "below_conduction_edge_in_hse06_ev": 1.19}, {"from_charge": "−1", "to_charge": "0", "above_valence_edge_in_hse06_ev": 2.06, "below_conduction_edge_in_hse06_ev": 3.2}], "u_by_charge_in_hse06_ev": {"0": -0.3}, "states_in_hse06": [{"charge": "+1", "unpaired_electrons": 0, "carriers": "on or beside the defect", "lowest_of_the_charges_tried_at_fermi_levels": "below 3.17 eV", "formation_energy_in_r2scan_ev": 4.52, "correction_included_in_hse06_ev": 0.31, "bonds_of_the_added_As": "O at 2.06, Zr at 2.63, Zr at 2.71, Zr at 2.71 Å", "new_bonds_between_anions": ["O26–As108 at 2.06 Å"], "other_minima": [{"uncorrected_energy_over_this_in_hse06_ev": 0.07, "unpaired_electrons": 0}, {"uncorrected_energy_over_this_in_hse06_ev": 0.94, "unpaired_electrons": 2}], "unpaired_electrons_tried_in_either_method": [0, 2], "starts": {"HSE06": 3, "r²SCAN": 20}, "largest_force_ev_per_angstrom": 0.034, "relaxed_positions_of_atoms_that_moved_over_0.15_angstrom": {"O3": [2.44, 2.18, 4.0], "O9": [2.05, 8.96, 10.63], "O10": [4.15, 4.09, 9.29], "O11": [0.54, 1.06, 2.21], "O14": [1.32, 3.91, 0.65], "O15": [4.59, 6.9, 9.83], "O18": [2.32, 5.09, 7.65], "O20": [3.6, 5.84, 1.41], "O23": [10.34, 2.58, 7.73], "O25": [3.87, 8.4, 2.32], "O26": [6.88, 6.74, 2.82], "O30": [9.84, 10.83, 9.08], "O36": [9.16, 8.88, 10.52], "O38": [6.24, 2.39, 7.83], "O39": [8.36, 8.21, 6.69], "O40": [6.93, 10.11, 8.79], "O43": [4.23, 0.14, 8.49], "O44": [7.12, 5.84, 5.65], "O46": [3.76, 7.89, 4.94], "O47": [4.46, 9.39, 10.5], "O50": [1.52, 7.39, 1.64], "O51": [2.78, 10.66, 2.85], "O54": [4.65, 5.73, 3.8], "O55": [4.64, 5.1, 6.16], "O56": [5.59, 7.54, 7.23], "O57": [7.24, 7.38, 9.43], "O59": [2.75, 7.48, 7.79], "O61": [7.16, 1.82, 10.55], "O63": [7.09, 10.15, 0.92], "O64": [9.44, 6.2, 8.87], "O65": [7.51, 4.34, 2.19], "O66": [2.24, 5.92, 10.43], "O67": [6.24, 5.06, 8.19], "O68": [4.07, 3.43, 2.6], "O69": [10.99, 6.21, 2.81], "O70": [7.96, 4.24, 10.22], "O71": [5.19, 3.89, 0.38], "Zr73": [3.28, 7.92, 0.32], "Zr75": [5.55, 4.86, 2.17], "Zr76": [5.63, 8.49, 9.08], "Zr78": [8.43, 3.07, 0.79], "Zr79": [3.45, 1.48, 2.34], "Zr81": [7.94, -0.09, 10.61], "Zr89": [4.13, 5.82, 8.01], "Zr90": [3.57, 3.82, 4.69], "Zr91": [6.12, 0.44, 7.47], "Zr92": [0.42, 5.78, 0.73], "Zr94": [1.01, 0.68, 4.32], "Zr95": [1.38, 3.32, 7.47], "Zr98": [3.21, 4.43, 0.02], "Zr103": [8.86, 5.85, 2.76], "Zr104": [5.64, 7.06, 5.08], "Zr105": [2.88, 6.87, 3.29], "Zr106": [4.18, 9.76, 3.99], "As108": [6.35, 6.98, 0.85]}}, {"charge": "0", "unpaired_electrons": 1, "carriers": "on or beside the defect", "formation_energy_in_r2scan_ev": 7.07, "bonds_of_the_added_As": "Zr at 2.67, Zr at 2.74, Zr at 2.77, Zr at 2.99, Zr at 3.02 Å", "atoms_with_most_spin": [{"atom": "As108", "spin": 0.58}], "unpaired_electrons_tried_in_either_method": [1], "starts": {"HSE06": 1, "r²SCAN": 18}, "largest_force_ev_per_angstrom": 0.028, "relaxed_positions_of_atoms_that_moved_over_0.15_angstrom": {"O3": [2.43, 2.24, 3.95], "O9": [2.03, 8.98, 10.64], "O10": [4.12, 4.08, 9.25], "O11": [0.52, 1.05, 2.2], "O14": [1.32, 3.93, 0.65], "O15": [4.42, 6.89, 9.69], "O18": [2.29, 5.11, 7.62], "O20": [3.57, 5.88, 1.39], "O23": [10.34, 2.58, 7.73], "O25": [3.85, 8.44, 2.3], "O39": [8.33, 8.19, 6.63], "O40": [6.89, 10.1, 8.83], "O44": [7.13, 5.78, 5.72], "O46": [3.84, 7.9, 4.89], "O47": [4.43, 9.41, 10.44], "O50": [1.51, 7.41, 1.65], "O51": [2.8, 10.71, 2.84], "O54": [4.67, 5.75, 3.77], "O55": [4.65, 5.06, 6.12], "O56": [5.6, 7.53, 7.25], "O59": [2.68, 7.48, 7.69], "O61": [7.15, 1.84, 10.59], "O63": [7.12, 10.16, 0.97], "O65": [7.5, 4.42, 2.14], "O66": [2.19, 5.93, 10.43], "O67": [6.24, 5.04, 8.19], "O68": [4.18, 3.46, 2.61], "O69": [11.0, 6.21, 2.83], "O70": [7.96, 4.26, 10.21], "O71": [5.18, 3.99, 0.35], "Zr73": [3.26, 7.93, 0.3], "Zr75": [5.58, 5.04, 2.1], "Zr76": [5.69, 8.39, 9.16], "Zr78": [8.43, 3.09, 0.8], "Zr79": [3.49, 1.54, 2.33], "Zr81": [7.92, -0.08, 10.65], "Zr89": [4.12, 5.84, 7.93], "Zr90": [3.61, 3.83, 4.66], "Zr91": [6.08, 0.42, 7.5], "Zr92": [0.4, 5.78, 0.75], "Zr94": [1.02, 0.7, 4.29], "Zr95": [1.39, 3.33, 7.45], "Zr98": [3.19, 4.49, -0.03], "Zr103": [8.85, 5.87, 2.83], "Zr104": [5.75, 7.08, 5.0], "Zr105": [2.9, 6.9, 3.3], "Zr106": [4.19, 9.78, 3.98], "As108": [6.17, 7.2, 0.63]}}, {"charge": "−1", "unpaired_electrons": 0, "lowest_of_the_charges_tried_at_fermi_levels": "above 3.17 eV", "formation_energy_in_r2scan_ev": 9.35, "correction_included_in_hse06_ev": -0.17, "bonds_of_the_added_As": "Zr at 2.63, Zr at 2.64, Zr at 2.76, Zr at 2.78, Zr at 2.99 Å", "unpaired_electrons_tried_in_either_method": [0], "starts": {"HSE06": 1, "r²SCAN": 10}, "largest_force_ev_per_angstrom": 0.027, "relaxed_positions_of_atoms_that_moved_over_0.15_angstrom": {"O3": [2.43, 2.27, 3.93], "O7": [5.08, 0.6, 3.22], "O9": [2.02, 8.98, 10.63], "O10": [4.11, 4.09, 9.24], "O11": [0.5, 1.05, 2.2], "O13": [2.78, 1.59, 0.39], "O14": [1.33, 3.93, 0.66], "O15": [4.31, 6.93, 9.64], "O18": [2.27, 5.12, 7.61], "O20": [3.58, 5.91, 1.39], "O23": [10.34, 2.57, 7.73], "O25": [3.79, 8.47, 2.32], "O26": [7.13, 6.76, 3.36], "O31": [9.57, 5.51, 0.78], "O32": [10.05, 3.08, 1.98], "O39": [8.27, 8.16, 6.51], "O40": [6.85, 10.1, 8.88], "O41": [8.48, 10.3, 3.57], "O46": [3.86, 7.91, 4.9], "O47": [4.43, 9.42, 10.46], "O50": [1.49, 7.41, 1.65], "O51": [2.81, 10.76, 2.83], "O54": [4.7, 5.79, 3.76], "O55": [4.65, 5.03, 6.11], "O56": [5.61, 7.48, 7.25], "O57": [7.47, 7.34, 9.21], "O59": [2.64, 7.48, 7.63], "O61": [7.15, 1.87, 10.62], "O63": [7.17, 10.2, 1.02], "O65": [7.49, 4.46, 2.12], "O66": [2.16, 5.93, 10.44], "O67": [6.24, 5.04, 8.19], "O68": [4.21, 3.49, 2.62], "O69": [11.01, 6.2, 2.83], "O70": [7.97, 4.28, 10.2], "O71": [5.18, 4.05, 0.35], "Zr73": [3.25, 7.94, 0.3], "Zr75": [5.6, 5.18, 2.05], "Zr76": [5.75, 8.31, 9.29], "Zr79": [3.52, 1.58, 2.34], "Zr81": [7.91, -0.07, 10.68], "Zr89": [4.11, 5.87, 7.9], "Zr90": [3.64, 3.83, 4.64], "Zr92": [0.39, 5.78, 0.74], "Zr94": [1.03, 0.71, 4.28], "Zr95": [1.4, 3.33, 7.44], "Zr98": [3.19, 4.51, -0.04], "Zr103": [8.87, 5.86, 2.84], "Zr104": [5.78, 7.11, 5.05], "Zr105": [2.91, 6.91, 3.31], "Zr106": [4.18, 9.78, 3.98], "As108": [6.15, 7.34, 0.63]}}]}